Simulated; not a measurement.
{"formula": "La3CmO7", "space_group": "Cmcm", "property": "effective masses", "method": {"name": "r²SCAN without spin–orbit coupling or phonons, as the bare bands' conductivity masses, averaged over each edge's carriers at 300 K", "program": "The DFT code and BoltzTraP2 26.3.1", "known_error": "We have no test on magnets or on bands as narrow as its electrons', whose masses depend strongly on the functional, and whose real carriers often hop as small polarons."}, "notes": ["A carrier's mass is the harmonic mean over directions.", "The distance to the next band is the least at one k-point, among the states within 0.1 eV of the edge.", "A density-of-states mass is that of one band with both spins which would hold as many carriers.", "The moments are held in their order, which a real crystal may have lost at 300 K. Another order, even of nearly the same energy, can halve or double a heavy mass.", "In reality an actinide's 5f bands are much changed by spin–orbit coupling and by correlation, which are left out, so the figures for any edge that is made of them are only a rough guide.", "Coordinates of k are in the reciprocal axes of the conventional cell.", "The remaining notes are on the crystal's structure and ground state.", "Nearly all the compounds of Cm from which the hull is built are copies of like elements' compounds, so a missing competing phase is likelier than usual.", "A partly filled 5f shell has several states in r²SCAN, and a calculation can end in one that is up to 0.1 eV per atom above the lowest, with another gap and another ranking of the magnetic orders.", "The ground state's moments on curium are the spins alone, without the orbital moments that spin–orbit coupling brings. The real moments on curium, and their order, may be quite different, or they may vanish.", "r²SCAN puts the filled 5f levels of curium too high and the empty ones too low, so the real gap may be much wider than r²SCAN's, as it was by 1.5 to 2 eV in our tests of three dioxides.", "r²SCAN can choose the wrong magnetic order, or give one to a crystal that really has none."], "caution": "Some of these results are doubtful; see the notes after them.", "values": {"electron_mass_mₑ": 4.5, "electron_masses_by_direction_mₑ": {"along a": 3.5, "along b": 4.9, "along c": 5.8}, "electron_density_of_states_mass_mₑ": 3.4, "effective_density_of_conduction_states_at_300_K_per_cm3": 1.6e+20, "conduction_bottom_at": "Γ", "distance_to_the_next_conduction_band_of_its_spin_eV": 0.0, "distance_to_the_conduction_bottom_of_the_other_spin_eV": 1.92, "hole_mass_mₑ": 1.6, "hole_masses_by_direction_mₑ": {"along c": 0.85, "along b": 2.2, "along a": 4.2}, "hole_density_of_states_mass_mₑ": 1.1, "effective_density_of_valence_states_at_300_K_per_cm3": 3.1e+19, "valence_top_at": "Γ", "distance_to_the_next_valence_band_of_its_spin_eV": 0.7, "distance_to_the_valence_top_of_the_other_spin_eV": 0.77}, "structure": {"cell": {"a": 7.821, "b": 11.23, "c": 8.085}, "sites": [["La", "4a", 0, 0, 0], ["La", "8g", 0.2329, 0.2661, 0.25], ["Cm", "4b", 0, 0.5, 0], ["O", "4c", 0, 0.1331, 0.25], ["O", "4c", 0, 0.413, 0.25], ["O", "4c", 0, 0.8715, 0.25], ["O", "16h", 0.2027, 0.3779, 0.5276]], "relaxed_in": "r²SCAN", "starting_structure": "a guess, made by putting other elements into another crystal's structure, with its cell estimated from like compounds, by learned potentials and a fit to DFT's volumes"}, "ground_state": {"method": "r²SCAN", "program": "dft", "energy_above_hull_meV_per_atom": 1, "magnetic_order": "ferromagnetic", "kind_of_order_is_decided_in_this_method": false}, "notes_on_the_results": {"notes": ["HSE06 puts the conduction bottom at zone-boundary point k = (0.5, 0.5, 0), so the electrons' masses may differ from these.", "The gap of these bands, 0.20 eV, is well under HSE06's, 1.16, so their edges may be other states than the real ones, or have other shapes.", "The remaining notes are on the crystal's structure and ground state.", "The magnetic order is undecided, since the lowest states are too close to rank with confidence.", "The gap depends on the order: in r²SCAN and on the same k-points, another state, with opposed spins and no net moment, has a gap that is 0.57 eV wider."]}, "run_times": {"this_property": ["r²SCAN single point with band energies, 5 runs (22 atoms, 128 k-points, spin-polarised): from 68 s (bands at 36 k-points) to 5.3 min (bands at 320 k-points) on 16 vCPUs (Intel Xeon), summing to 14 min.", "BoltzTraP2, band interpolation and Boltzmann transport (22 atoms, 6 bands, 461 irreducible k-points): 3 s on 4 vCPUs (Intel Xeon).", "Together these used 3.7 vCPU-hours."]}}